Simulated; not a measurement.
{"formula": "MgGa2O4", "space_group": "P4_122", "property": "band gap under pressure", "method": {"name": "r²SCAN, from cells of slightly less and more volume with the shape and atoms relaxed, at 0 K", "program": "dft", "known_error": "In our tests of r²SCAN on nine mostly stiff crystals without moments, the gap's dE/d ln V was on average 1.0 eV from the measured one and its dE/dP 7 meV per GPa, though a soft crystal's error per GPa can be many times that."}, "notes": ["The remaining notes are on the crystal's structure and ground state.", "The gap in r²SCAN is typically 20 to 30% too narrow, by our tests."], "structure": {"cell": {"a": 5.849, "c": 8.264}, "sites": [["Mg", "4a", 0, 0.2448, 0], ["Ga", "4b", 0.5, 0.2427, 0], ["Ga", "4c", 0.2533, 0.2533, 0.375], ["O", "8d", 0.0106, 0.2579, 0.751], ["O", "8d", 0.258, 0.4865, 0.9899]], "relaxed_in": "r²SCAN", "starting_structure": "a calculated one from the Open Quantum Materials Database"}, "values": {"gap_slope_with_pressure_meV_per_GPa": 43.4, "gap_slope_with_log_volume_eV": -8.58, "least_direct_gap_slope_with_log_volume_eV": -8.75, "hydrostatic_bulk_modulus_GPa": 198}, "measured": ["Measured on MgGa2O4 (spinel, Fd-3m): bulk modulus 192 GPa (derived from measured elastic constants).", "Measured on MgGa2O4 (spinel, Fd-3m): bulk modulus 192 GPa (single crystal, 298 K, calculated from measured stiffnesses)."], "ground_state": {"method": "r²SCAN", "program": "dft", "energy_above_hull_meV_per_atom": 0, "band_gap_eV": 3.68, "magnetic_order": "none"}, "notes_on_the_results": {"notes": ["With 2% less and more volume (steps of 0.02 in ln V), and the shape and atoms relaxed, the pressure changes by +4.12 and −3.78 GPa, which is a bulk modulus of 198 GPa. Each 1% of volume changes a by 0.34% and c by 0.33%.", "The r²SCAN gap changes by +173 meV when squeezed and by −170 meV when stretched, so dE/d ln V is −8.58 eV and dE/dP is 43.4 meV per GPa.", "The least direct gap changes by +176 meV when squeezed and by −174 meV when stretched, so its dE/d ln V is −8.75 eV and its dE/dP is 44.3 meV per GPa."]}, "run_times": {"this_property": ["r²SCAN relaxation in a fixed cell, 5 runs (28 atoms, 150 k-points): from 15 s (2 steps) to 26 s (4 steps) on 16 vCPUs (AMD EPYC), summing to 99 s.", "r²SCAN single point with band energies, 3 runs (28 atoms, 36 k-points, bands at 16 k-points): 27 to 37 s each on 4 vCPUs, summing to 95 s.", "Together these used 33 vCPU-minutes."]}}